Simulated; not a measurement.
{"material": "amorphous SiO₂/largely crystalline HfO₂ with an oxide layer of 75% B and 25% Ti", "family": "dipole layers between amorphous silica and largely crystalline hafnia", "design": {"dopant": "B", "codopant": "Ti", "share": 25}, "added_cations_1e14_per_cm2": {"B": 5.44, "Ti": 1.81}, "method": "Learned potentials made this structure. NEP89 quenched the two films, and PET-MAD relaxed them, and then, with every mass set to 25 u, melted the middle of the stack at 5000 K, held it at 3200 K for 4.5 ps, cooled it to 1400 K in 9 ps and then to 100 K, and relaxed it. r²SCAN at 500 eV (PAW, Γ point, dipole correction) then relaxed it for up to 12 steps, towards 0.12 eV/Å. Atoms tagged 0 stayed where the potentials put them, and those tagged 2 moved as one body. The undoped stacks' and crystalline oxides' values were calculated beforehand in the DFT code, with the same PAW files. A threshold shift is the vacuum step of a blank, which is the same stack with a layer of HfO₂, less this stack's.", "check_against_measurements": "This method missed its check: for six elements, differences between mean shifts were 0.32 V off, where 0.25 was allowed and predicting no change gives 0.44. That supports a large change's direction, and not its size. The other quantities are unchecked. No measured shift was compared for B. Measured with Ti alone, in other stacks: about +0.25 V for 1 nm of its oxide (Maeng et al., Applied Physics Letters 96, 082905, 2010).", "limits": "There is no silicon channel, gate metal or fixed charge, and the layer was put at the interface by hand. The potentials have no explicit long-range electrostatics. PET-MAD's energies favour large dipoles more than r²SCAN's do, so it probably exaggerates differences between layers. The slab's free faces can set its gap. The melt's height is fixed by an assumed volume for each oxide, which the added thickness mostly repeats.", "note": "This is one small glass. Its step scatters from glass to glass by 0.6 to 1.2 V, depending on the layer, so only the mean of many is a prediction. A state's shares are as the DFT code divides it among the atoms, and another division would give other shares.", "zero_of_the_shifts": "The blank only adds HfO₂ to HfO₂, which should shift nothing, yet its vacuum step lies 0.26 ± 0.05 V from that of the stack with no layer, for an unknown cause. So the zero of these shifts is unsure by about that much, and those from the blank were mostly more negative than the measured ones. This layer's mean shift is negative from the blank and positive from the stack with no layer, so the calculation doesn't show which way it moves a threshold.", "threshold_shift_of_all_cells_V": {"mean": -0.088, "standard_error": 0.072, "cells": 128, "mean_from_the_stack_with_no_layer": 0.177}, "r2SCAN": {"vacuum_step_hafnia_less_silica_eV": -0.998, "slab_gap_eV": 3.472, "highest_filled_state_shares": {"Si": 0.0, "O": 0.95, "Hf": 0.05, "B": 0.0, "Ti": 0.0}, "lowest_empty_state_shares": {"Si": 0.02, "O": 0.21, "Hf": 0.02, "B": 0.0, "Ti": 0.75}, "threshold_shift_V": -0.481, "largest_force_left_eV_per_angstrom": 0.118, "dopants": {"B": {"effective_coordination_number": 3.12, "oxygen_bond_angstrom": 1.391, "share_of_its_oxygens_on_Si": 0.24, "share_of_its_oxygens_on_Hf": 0.71}, "Ti": {"effective_coordination_number": 4.34, "oxygen_bond_angstrom": 1.86, "share_of_its_oxygens_on_Si": 0.56, "share_of_its_oxygens_on_Hf": 0.44}}, "Si_O_Si_bridges": 43, "oxygens_on_one_Si": 10, "O_O_bonds": 0}, "structure_from_the_learned_potentials": {"cell_angstrom": [10.5, 10.5, 29.0], "elements": "Si O Si O O O O O O Si O O Si O O O Si O O O Si O O O Si O O O O O Si O Si Si Si Si Si Si O O O O O Si Si O O O Si O O Si O Si Si O O Si O Si O O O O Si O O O O O Si O O Hf O O O O O O O O Hf Hf O Hf O O Hf O O O O O O O O O Hf Hf Hf Hf Hf Hf Hf O Hf O O O O O Hf Hf Hf Hf O O O Hf O O O Hf O O O Hf O O O O O Hf Hf O O O O Hf O Hf O O B B O Ti O O O O O O O B O O O B Ti B O O B", "tags": "001010011000010001111111000001010000111000110110110101100110010001101110211221221112112121212112221212111221111211212211222211222212122112121221111111111111111111111", "positions_angstrom": [[4.132, 8.754, 6.158], [2.688, 8.373, 5.456], [7.372, 10.139, 12.811], [7.721, 10.191, 6.519], [8.357, 8.879, 12.594], [3.812, 10.216, 6.765], [1.936, 1.716, 6.276], [4.131, 2.836, 10.462], [3.865, 8.992, 12.494], [5.612, 3.394, 6.869], [0.353, 2.418, 8.366], [10.269, 0.332, 6.872], [8.254, 7.881, 8.693], [9.329, 2.695, 10.545], [8.756, 3.938, 8.128], [3.432, 5.638, 8.576], [9.342, 2.672, 8.959], [1.984, 1.453, 11.227], [2.197, 7.0, 12.529], [6.752, 2.444, 10.802], [3.632, 7.515, 11.9], [5.877, 4.815, 10.874], [8.473, 3.54, 12.733], [1.356, 6.243, 10.154], [0.407, 1.832, 6.827], [3.043, 1.366, 8.545], [9.001, 9.326, 8.676], [4.945, 4.82, 6.446], [0.233, 7.231, 5.777], [10.058, 7.196, 11.831], [9.237, 6.753, 6.216], [3.483, 7.655, 10.273], [8.638, 3.799, 6.501], [2.546, 6.866, 9.201], [3.883, 5.871, 7.021], [1.753, 7.31, 6.303], [0.911, 6.337, 11.72], [7.246, 4.326, 14.919], [4.096, 0.181, 10.5], [9.83, 2.774, 6.0], [2.514, 5.866, 6.126], [5.71, 3.415, 8.474], [0.209, 2.274, 13.123], [1.617, 1.593, 12.82], [7.04, 8.724, 6.3], [6.27, 4.536, 13.585], [1.729, 0.265, 13.781], [8.46, 1.379, 8.481], [5.624, 3.397, 10.113], [8.199, 0.968, 12.398], [4.424, 7.41, 7.046], [8.477, 7.508, 11.763], [5.634, 8.903, 5.495], [6.114, 5.548, 12.322], [8.153, 2.392, 11.644], [9.16, 6.843, 7.839], [8.917, 5.226, 5.788], [3.248, 1.503, 10.149], [8.007, 7.494, 10.21], [3.354, 1.25, 6.977], [6.888, 8.104, 7.821], [0.566, 4.939, 12.451], [7.098, 3.296, 6.204], [4.581, 2.198, 6.465], [8.854, 0.055, 7.631], [2.769, 2.634, 13.452], [6.646, 10.182, 14.252], [1.863, 7.658, 7.923], [7.488, 6.407, 12.401], [4.812, 6.538, 12.418], [4.658, 10.284, 11.947], [8.114, 7.74, 5.553], [9.107, 1.578, 23.49], [2.826, 3.54, 15.557], [8.623, 4.48, 17.506], [6.298, 1.575, 23.54], [9.108, 5.08, 23.488], [7.651, 8.531, 19.891], [1.368, 3.326, 21.728], [3.863, 8.576, 23.491], [1.592, 9.346, 15.709], [0.268, 6.378, 18.409], [0.84, 8.454, 17.665], [10.402, 10.324, 23.117], [2.655, 1.632, 19.77], [4.117, 3.232, 19.334], [3.858, 1.582, 23.486], [8.343, 1.881, 17.466], [7.735, 1.577, 22.017], [9.238, 9.245, 17.235], [3.899, 6.825, 21.531], [7.96, 1.607, 19.977], [9.114, 8.578, 23.491], [8.134, 5.154, 19.823], [0.811, 4.017, 15.246], [3.855, 5.08, 23.492], [6.297, 5.076, 23.541], [3.893, 3.333, 21.531], [6.778, 5.391, 17.914], [5.152, 6.826, 23.117], [2.751, 7.349, 15.599], [2.487, 5.078, 22.015], [9.021, 3.103, 19.004], [9.244, 6.933, 19.482], [3.776, 6.919, 19.364], [6.618, 3.327, 21.728], [10.405, 6.827, 23.113], [0.357, 3.54, 18.01], [10.243, 8.75, 19.446], [2.765, 7.522, 17.576], [6.258, 1.084, 16.725], [9.144, 3.325, 21.534], [10.319, 5.13, 16.662], [1.451, 1.75, 17.996], [7.735, 5.077, 22.017], [3.603, 10.231, 19.298], [9.147, 10.325, 21.533], [1.048, 5.077, 23.538], [8.871, 4.845, 14.878], [8.898, 10.419, 19.252], [1.048, 1.576, 23.544], [6.304, 8.578, 23.542], [6.621, 10.326, 21.725], [5.147, 3.327, 23.115], [3.043, 3.093, 17.534], [5.384, 6.655, 18.374], [6.623, 6.828, 21.73], [5.155, 10.325, 23.115], [1.371, 10.327, 21.729], [3.898, 10.323, 21.534], [0.708, 6.943, 16.029], [9.148, 6.828, 21.531], [1.858, 10.222, 18.176], [2.49, 8.578, 22.017], [2.484, 1.577, 22.018], [5.055, 1.306, 18.984], [3.124, 5.047, 19.769], [1.374, 6.828, 21.723], [2.638, 8.528, 19.949], [10.398, 3.325, 23.117], [5.829, 3.867, 18.722], [7.74, 8.577, 22.018], [1.055, 8.575, 23.54], [5.187, 8.809, 19.733], [7.341, 1.954, 16.543], [4.016, 2.011, 13.787], [3.233, 5.438, 15.455], [10.084, 3.931, 13.579], [6.816, 10.183, 18.621], [10.306, 1.322, 19.083], [7.048, 8.618, 16.373], [6.458, 5.202, 16.01], [4.493, 1.018, 13.0], [8.234, 7.112, 17.677], [4.705, 10.092, 17.456], [8.188, 8.361, 17.048], [4.402, 8.47, 15.242], [7.333, 2.771, 15.439], [4.458, 2.472, 14.954], [6.445, 9.113, 19.415], [5.688, 9.605, 15.747], [1.649, 0.121, 15.181], [1.648, 1.294, 15.965], [6.197, 9.928, 11.713], [5.716, 0.546, 17.957]]}, "structure_after_r2SCAN": {"cell_angstrom": [10.5, 10.5, 29.0], "elements": "Si O Si O O O O O O Si O O Si O O O Si O O O Si O O O Si O O O O O Si O Si Si Si Si Si Si O O O O O Si Si O O O Si O O Si O Si Si O O Si O Si O O O O Si O O O O O Si O O Hf O O O O O O O O Hf Hf O Hf O O Hf O O O O O O O O O Hf Hf Hf Hf Hf Hf Hf O Hf O O O O O Hf Hf Hf Hf O O O Hf O O O Hf O O O Hf O O O O O Hf Hf O O O O Hf O Hf O O B B O Ti O O O O O O O B O O O B Ti B O O B", "tags": "001010011000010001111111000001010000111000110110110101100110010001101110211221221112112121212112221212111221111211212211222211222212122112121221111111111111111111111", "positions_angstrom": [[4.132, 8.754, 6.158], [2.688, 8.373, 5.456], [7.443, 10.117, 12.664], [7.721, 10.191, 6.519], [8.456, 8.876, 12.522], [3.812, 10.216, 6.765], [1.936, 1.716, 6.276], [4.136, 2.877, 10.462], [3.949, 9.042, 12.372], [5.612, 3.394, 6.869], [0.353, 2.418, 8.366], [10.269, 0.332, 6.872], [8.254, 7.881, 8.693], [9.317, 2.773, 10.54], [8.756, 3.938, 8.128], [3.432, 5.638, 8.576], [9.342, 2.672, 8.959], [1.989, 1.408, 11.073], [2.216, 7.094, 12.532], [6.739, 2.506, 10.82], [3.659, 7.566, 11.838], [5.883, 4.918, 10.708], [8.454, 3.504, 12.782], [1.377, 6.258, 10.165], [0.407, 1.832, 6.827], [3.043, 1.366, 8.545], [9.001, 9.326, 8.676], [4.945, 4.82, 6.446], [0.233, 7.231, 5.777], [10.058, 7.081, 11.876], [9.237, 6.753, 6.216], [3.486, 7.692, 10.225], [8.638, 3.799, 6.501], [2.546, 6.866, 9.201], [3.883, 5.871, 7.021], [1.753, 7.31, 6.303], [0.96, 6.329, 11.729], [7.347, 4.189, 14.557], [4.21, 0.222, 10.377], [9.83, 2.774, 6.0], [2.514, 5.866, 6.126], [5.71, 3.415, 8.474], [0.226, 2.224, 12.962], [1.63, 1.543, 12.651], [7.04, 8.724, 6.3], [6.237, 4.417, 13.311], [1.752, 0.178, 13.524], [8.46, 1.379, 8.481], [5.623, 3.441, 10.092], [8.261, 0.948, 12.273], [4.424, 7.41, 7.046], [8.502, 7.47, 11.753], [5.634, 8.903, 5.495], [6.091, 5.567, 12.196], [8.151, 2.415, 11.627], [9.16, 6.843, 7.839], [8.917, 5.226, 5.788], [3.305, 1.521, 10.108], [8.05, 7.453, 10.2], [3.354, 1.25, 6.977], [6.888, 8.104, 7.821], [0.745, 4.882, 12.394], [7.098, 3.296, 6.204], [4.581, 2.198, 6.465], [8.854, 0.055, 7.631], [2.799, 2.566, 13.265], [6.661, 10.165, 14.059], [1.863, 7.658, 7.923], [7.445, 6.44, 12.39], [4.783, 6.534, 12.34], [4.78, 10.294, 11.804], [8.114, 7.74, 5.553], [9.028, 1.569, 23.076], [2.877, 3.575, 15.266], [8.579, 4.321, 17.197], [6.218, 1.567, 23.126], [9.028, 5.072, 23.074], [7.577, 8.486, 19.451], [1.288, 3.318, 21.314], [3.784, 8.568, 23.077], [1.54, 9.289, 15.42], [0.287, 6.351, 18.143], [0.866, 8.432, 17.353], [10.323, 10.316, 22.703], [2.598, 1.626, 19.397], [4.073, 3.23, 18.964], [3.779, 1.574, 23.072], [8.432, 1.658, 17.137], [7.656, 1.569, 21.603], [9.204, 9.184, 16.815], [3.82, 6.817, 21.117], [7.866, 1.592, 19.572], [9.034, 8.57, 23.077], [8.062, 5.17, 19.437], [0.819, 3.977, 15.072], [3.776, 5.072, 23.078], [6.218, 5.067, 23.127], [3.813, 3.325, 21.117], [6.762, 5.332, 17.546], [5.073, 6.818, 22.703], [2.673, 7.324, 15.199], [2.407, 5.069, 21.601], [9.009, 3.078, 18.73], [9.213, 6.949, 19.102], [3.765, 6.908, 18.947], [6.539, 3.319, 21.314], [10.325, 6.818, 22.698], [0.333, 3.554, 17.785], [10.161, 8.765, 19.041], [2.763, 7.488, 17.189], [6.243, 1.089, 16.394], [9.065, 3.317, 21.12], [10.263, 5.132, 16.444], [1.378, 1.752, 17.669], [7.655, 5.069, 21.603], [3.541, 10.223, 18.923], [9.068, 10.317, 21.119], [0.969, 5.069, 23.124], [8.939, 4.861, 14.664], [8.822, 10.444, 18.762], [0.968, 1.567, 23.13], [6.225, 8.57, 23.128], [6.542, 10.317, 21.311], [5.068, 3.319, 22.701], [2.981, 3.095, 17.203], [5.397, 6.638, 17.99], [6.544, 6.82, 21.316], [5.076, 10.317, 22.701], [1.292, 10.319, 21.315], [3.818, 10.315, 21.12], [0.69, 6.892, 15.714], [9.068, 6.82, 21.117], [1.812, 10.226, 17.827], [2.411, 8.57, 21.603], [2.404, 1.569, 21.604], [4.988, 1.302, 18.618], [3.092, 5.047, 19.362], [1.294, 6.82, 21.309], [2.556, 8.496, 19.521], [10.319, 3.317, 22.703], [5.778, 3.831, 18.33], [7.66, 8.569, 21.604], [0.975, 8.567, 23.126], [5.117, 8.774, 19.339], [7.416, 1.831, 16.225], [4.095, 2.022, 13.592], [3.247, 5.445, 15.069], [10.198, 3.893, 13.492], [6.726, 10.169, 18.24], [10.283, 1.305, 18.812], [6.993, 8.484, 16.088], [6.527, 5.059, 15.651], [4.611, 1.035, 12.833], [8.35, 6.965, 17.195], [4.637, 10.104, 17.079], [8.208, 8.255, 16.638], [4.365, 8.427, 14.939], [7.493, 2.655, 15.128], [4.543, 2.557, 14.718], [6.374, 9.076, 19.003], [5.653, 9.519, 15.483], [1.615, 0.065, 14.918], [1.577, 1.24, 15.664], [6.304, 9.891, 11.53], [5.664, 0.55, 17.599]]}, "run_times": ["melt and quench of 2 cells with the learned potential PET-MAD, 64 runs (165 atoms): 2,406 to 5,073 s each on 4 vCPUs (AMD EPYC, Intel Xeon).", "r²SCAN relaxation, 128 runs (165 atoms): 118 to 1,093 s each on 16 vCPUs (AMD EPYC, Intel Xeon).", "HSE06 single point, 4 runs (165 atoms): 463 to 652 s each on 16 vCPUs (AMD EPYC, Intel Xeon)."]}